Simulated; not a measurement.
{"formula": "SnSbTe3", "space_group": "P2_1/m", "property": "orbital make-up of the electronic states", "method": {"name": "r²SCAN+rVV10, with Löwdin's projections of the states", "program": "our DFT code", "known_error": "In our tests on 61 crystals, our DFT code and VASP agreed within 0.05 eV on a centre and 1 point on a share nine times in ten, but another choice of orbitals often changes a share by 10 to 60% of itself, and typically moves a centre by 0.1 eV, or by 0.3 for an early metal's d and 0.7 for a metal's p."}, "notes": ["Our DFT code projects the states on free atoms' orbitals, made orthogonal by Löwdin's method, and our own script averages over energy, so counts and shares are approximate.", "A shell's centre is the mean energy of the middle 80% of its filled states, over all its element's atoms, and its marks are the means around their 10% and 90% points. Its count includes its share of the bonds, so a formally empty shell has one too.", "Energies are from the Fermi level, and states are counted down to −17 eV. A shell may have gaps between its marks, so its centre is a mean and needn't be a level. Weight in a distant band can pull a mark far out, and the centre too.", "Densities of states are of both spins, and are converged to about 5%, except beside narrow peaks and in dips. Those at the Fermi level are averaged over about 0.1 eV, so beside a steep edge they take in its tail.", "The rest of the states lies in shells that aren't named, such as most elements' outer s, or in no orbital, as between the atoms.", "These states are calculated without spin–orbit coupling, which would split Sb 5p, Sn 5p and Te 5p."], "structure": {"cell": {"a": 7.295, "b": 4.27, "c": 10.387, "beta": 90.48}, "sites": [["Sn", "2e", 0.0859, 0.25, 0.1882], ["Sb", "2e", 0.41, 0.25, 0.807], ["Te", "2e", 0.0747, 0.25, 0.6462], ["Te", "2e", 0.4241, 0.25, 0.3543], ["Te", "2e", 0.749, 0.25, 0.9994]], "relaxed_in": "r²SCAN+rVV10", "starting_structure": "a calculated one from the Alexandria database"}, "values": {"filled_shells": {"Sn 5s": {"electrons_per_atom": 1.7, "centre_eV": -6.71, "lower_mark_eV": -10.7, "upper_mark_eV": -1.2}, "Sn 5p": {"electrons_per_atom": 2.2, "centre_eV": null, "lower_mark_eV": null, "upper_mark_eV": -1.6}, "Sb 5s": {"electrons_per_atom": 1.9, "centre_eV": -8.98, "lower_mark_eV": -12.5, "upper_mark_eV": -2.0}, "Sb 5p": {"electrons_per_atom": 2.8, "centre_eV": null, "lower_mark_eV": null, "upper_mark_eV": -1.7}, "Te 5s": {"electrons_per_atom": 1.8, "centre_eV": -11.14, "lower_mark_eV": -12.5, "upper_mark_eV": -6.7}, "Te 5p": {"electrons_per_atom": 4.2, "centre_eV": -2.63, "lower_mark_eV": -5.9, "upper_mark_eV": -0.7}}, "states_at_the_fermi_level_per_eV_per_atom": 0.47, "mean_states_per_eV_per_atom_in_ranges_from_the_fermi_level": {"−1.5 to 0 eV": 0.59, "−0.3 to 0 eV": 0.51, "0 to 0.3 eV": 0.34, "0 to 1.5 eV": 0.21}, "shares_at_the_fermi_level_percent": {"Te 5p": 67, "Sn 5s": 16, "Sb 5p": 5, "Sb 5s": 5, "Sn 5p": 4, "Te 5s": 1, "the rest": 3}, "states_at_the_fermi_level_per_eV_per_atom_of_its_element": {"Sn 5s": 0.36, "Sn 5p": 0.087, "Sb 5s": 0.11, "Sb 5p": 0.12, "Te 5s": 0.009, "Te 5p": 0.52}}, "ground_state": {"method": "r²SCAN+rVV10", "program": "our DFT code", "energy_above_hull_meV_per_atom": 8, "magnetic_order": "none"}, "notes_on_the_results": {"notes": ["Part of Sn 5p lies far down, among the s bands, which pull its lower mark down to −11.5 eV, and can pull its centre too, which comes out at −4.11 eV, so neither is given as a value.", "Part of Sb 5p lies far down, among the s bands, which pull its lower mark down to −9.5 eV, and can pull its centre too, which comes out at −3.96 eV, so neither is given as a value.", "Within 1.5 eV of the Fermi level the density of states, per eV and atom and averaged over about 0.1 eV, is highest (0.87) at −1.10 eV. Unaveraged, it is under 0.002, as in a gap or a very light band, from about +0.79 to +1.19 eV."]}, "run_times": {"this_property": ["Our DFT code, r²SCAN+rVV10 single point with density of states (10 atoms, 160 k-points, 945-point k-mesh for the density of states): 47 s on 16 vCPUs (AMD EPYC)."]}}